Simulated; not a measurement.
{"formula": "EuS", "space_group": "Fm-3m", "property": "sound speeds, the Debye temperature, and rough estimates of the thermal conductivity", "method": {"name": "Christoffel's equation for sound, starting from the crystal as relaxed in r²SCAN", "program": "VASP 6.6.1", "run_in": "r²SCAN", "by_quantity": ["Debye temperature, longitudinal speed of sound, transverse speed of sound: r²SCAN, from the elastic constants"], "in_general": "The elastic constants, from strained cells in the ground state's own method, give the speeds and the Debye temperature. Cahill's model gives the conductivity of a glass, and Slack's formula a rough one for the crystal, with no scattering calculated and the anharmonicity guessed from Poisson's ratio. In our test on 51 measured crystals, with r²SCAN's elastic constants, Slack's was typically off by a factor of 2.6, either way. The ground state's own program gives the stresses. Our own scripts fit the elastic constants to them, and apply the published formulas.", "caveats": ["The ground state's runs didn't search the filling of the open d or f shell, so a state of lower energy, perhaps with a gap, may have been missed."]}, "values": {"longitudinal_sound_speed_of_a_polycrystal_in_km/s": 4.28, "shear_sound_speed_of_a_polycrystal_in_km/s": 2.61, "Debye_mean_of_the_sound_speeds_in_km/s": 2.84, "highest_sound_speed_in_any_direction_in_km/s": 4.87, "lowest_sound_speed_in_any_direction_in_km/s": 2.23, "acoustic_impedance_of_a_polycrystal_in_MRayl": 26.0, "Debye_temperature_from_the_elastic_constants_in_K": 288, "least_lattice_thermal_conductivity_at_300_K_by_Cahill's_model_in_W/(m_K)": 0.58, "lattice_thermal_conductivity_at_300_K_by_Slack's_formula_in_W/(m_K)": null}, "structure": {"cell": {"a": 5.861}, "sites": [["Eu", "4a", 0, 0, 0], ["S", "4b", 0.5, 0.5, 0.5]], "relaxed_in": "r²SCAN", "starting_structure": "a measured one from the Crystallography Open Database"}, "notes_on_the_results": {"notes": ["Sound, from the elastic constants by VASP's r²SCAN: in a polycrystal 4.28 km/s lengthwise and 2.61 in shear, from a bulk modulus of 55.8 GPa, a shear modulus of 41.4 GPa and a density of 6.07 g/cm³. Its acoustic impedance is 26.0 MRayl.", "The three waves' speeds in km/s are 4.87, 2.23 and 2.23 along a. Over all directions they range from 2.23 to 4.87.", "Debye temperature: 288 K, from a mean speed of 2.84 km/s, which is over the single crystal's directions and weights the slowest waves most.", "Cahill's model gives 0.58 W/(m K) at 300 K for the conductivity that its lattice would have as a glass, which is roughly the least that it could have.", "In r²SCAN it is a metal, whose electrons carry and scatter heat, so Slack's estimate is left out."]}, "run_times": {"this_calculation": ["The learned potential PET-OMat, finite-difference Hessian to precondition DFT's relaxation, 3 runs (2 atoms): 1 s each on 4 vCPUs (AMD EPYC), summing to 3 s.", "VASP, r²SCAN relaxation in a fixed cell for the elastic constants, 2 runs (2 atoms, 20×20×20 k-mesh, spin-polarised, 1 step): 8.0 to 8.8 min each on 32 vCPUs (AMD EPYC).", "VASP, r²SCAN relaxation in a fixed cell for the elastic constants (2 atoms, 20×20×20 k-mesh, spin-polarised, 1 step): 2.4 min on 16 vCPUs (Intel Xeon).", "Together these used 9.6 vCPU-hours."]}}